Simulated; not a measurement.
{"formula": "Ti4W", "space_group": "P2_1/m", "property": "magnetic moments under pressure", "method": {"name": "r²SCAN, from cells of slightly less and more volume with the shape and atoms relaxed, at 0 K", "program": "dft", "known_error": "In our tests of r²SCAN on three strongly magnetic metals, the net moment's fall with pressure was within 12% of the measured one in two of them, but three times too small in YFe₂, and in 29 crystals whose d ln m/d ln V was 1 or more, another meta-GGA found no magnetic order in half, and typically differed by a factor of two in the rest."}, "notes": ["The values leave out spin–orbit coupling."], "caution": "The crystal's structure or ground state is in some doubt; see the notes after the results.", "values": {"log_moment_slope_with_log_volume": 4.67, "hydrostatic_bulk_modulus_GPa": 129}, "structure": {"cell": {"a": 5.234, "b": 4.623, "c": 7.104, "beta": 100.97}, "sites": [["Ti", "2e", 0.0418, 0.25, 0.3518], ["Ti", "2e", 0.2837, 0.25, 0.7356], ["Ti", "2e", 0.4583, 0.25, 0.1443], ["Ti", "2e", 0.8608, 0.25, 0.9261], ["W", "2e", 0.6492, 0.25, 0.541]], "relaxed_in": "r²SCAN", "starting_structure": "a calculated one from the Alexandria database"}, "ground_state": {"method": "r²SCAN", "program": "dft", "energy_above_hull_meV_per_atom": 81, "magnetic_order": "antiferromagnetic", "kind_of_order_is_decided_in_this_method": false}, "notes_on_the_results": {"notes": ["With 2% less and more volume (steps of 0.02 in ln V), and the shape and atoms relaxed, in the same magnetic order, the pressure changes by +2.67 and −2.49 GPa, which is a bulk modulus of 129 GPa. Each 1% of volume changes a by 0.44%, b by 0.27% and c by 0.27%, and the angles too.", "The integral of the spin density's size, which is 0.56 μB per atom, changes by −9.25% when squeezed and by +9.43% when stretched, so d ln m/d ln V is 4.67.", "The remaining notes are on the crystal's structure and ground state.", "The magnetic order is undecided, since the lowest states are too close to rank with confidence. Only some starts reach its moments, and DFT often gives such a metal moments that the real one lacks, so this one's may not be real."]}, "run_times": {"this_property": ["r²SCAN relaxation in a fixed cell, 7 runs (20 atoms, 280 k-points, spin-polarised): from 70 s (4 steps) to 3.2 min (5 steps) on 16 vCPUs, summing to 16 min."]}}